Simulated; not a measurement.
{"title": "H• breaking the last C–Si back bond of (*Si)CH₃, from the C side, on 4H-SiC(000-1), with one H on each top C atom (after 2 H₂)", "sort": "a radical's attack on the last back bond", "process": "chemical etching, by neutral molecules or atoms in a vacuum, with no ions, light or solvent", "equation": "(*Si)CH₃ + H(g) → *Si• + CH₄(g)", "notation": "A star marks an atom that is bound to the rest of the solid, a dot a dangling bond, and (g) one molecule or atom in the gas.", "surface": "4H-SiC(000-1), with one H on each top C atom. The surface had already been through (*Si)₃CH + H₂(g) → (*Si)₂CH₂ + *SiH. Then came (*Si)₂CH₂ + H₂(g) → (*Si)CH₃ + *SiH. Each earlier step gave the lowest such product that a search found, whatever its barrier. H124 also leans on Si83, at 1.8 Å, which the site's formula leaves out.", "molecules": ["H, hydrogen atom"], "series": [{"series": "A radical breaks one of a surface atom's bonds (the etchant: H; the atom's end groups: H₃; the atom's bonds to the solid: 1; the atom that the radical attacks: the reacting one; the earlier steps: 2 × H₂; the kind of bond: one to the solid)", "what_changes": "the surface and its site", "here": "4H-SiC(000-1), with one H on each top C atom; site 1; (*Si)CH₃; bond to *Si (a back bond)"}, {"series": "A radical breaks one of a surface atom's bonds (the etchant: H; the surface: 4H-SiC(000-1), with one H on each top C atom; the site: 1; the atom's end groups at first: H; the atom that the radical attacks: the reacting one; the kind of bond: one to the solid; the earlier steps' gas: H₂)", "what_changes": "the number of earlier steps on that atom", "here": "2, (*Si)CH₃, bond to *Si (a back bond)"}], "method": {"slab": "The slab was cut from the bulk crystal, with 4 bilayers and an H-capped back. The lowest bilayer and its H are held. For this record DFT relaxed all but the 36 held atoms of the slab's 124 (Si₄₈C₄₈H₂₈), in a periodic cell of 10.65 by 10.65 Å at 120° (0.98 nm²) that is 27.5 Å high. The cell's sides and the held atoms' places were set beforehand, with our DFT code, another plane-wave PAW code.", "dft": "Plane-wave PAW DFT in VASP 6.6.1, with a cutoff of 500 eV, the Γ point alone, Gaussian smearing of 0.01 eV and a dipole correction. Each gas is one molecule in a box, at the same cutoff. The PAW datasets are VASP's C_GW_new, H_GW and Si, whose projectors are applied in real space on slabs. Structures were converged on r²SCAN+rVV10's own forces, to 0.03 eV/Å unless a doubt says otherwise, by our optimiser, in which a learned potential only chooses the next point. Each energy is then a single point from a fresh start, with its total moment held at a whole number. Where a closed shell on a slab had orbitals that polarise easily, or a narrow gap, a start with opposed moments was tried too, and a triplet if that won, if the gap was narrow or, in r²SCAN+rVV10, if one atom had filled and empty levels close together. A molecule with a small gap was tried at other total moments. Other methods began from r²SCAN+rVV10's moments, and on a slab kept an open shell's total. The lowest state is given, and that search can miss a lower one. The values in HSE06-D3(BJ), rev-vdW-DF2 and RPBE are such single points on r²SCAN+rVV10's structures, and not those methods' own minima or saddles. RPBE has no dispersion term, so can put a state that dispersion binds, as it does a large adsorbed molecule, far too high. Short launches in RPBE start each run, seed its spins, and print the charges of r²SCAN+rVV10's orbitals, which they then hold still. Their energies and forces, of which VASP can warn, aren't used. HSE06's exact exchange is on VASP's coarser grid (PRECFOCK = Fast), which by an estimate puts about 1% of such cases off by 0.02 to 0.05 eV, or over 10% of a small value.", "search": "Paths were searched with the potential PET-MAD (PET-MAD-S 1.6, learned from r²SCAN without spin), with D3(BJ) added. From 1 choice of reacting atoms it relaxed 80 poses with the bonds half made, tried to climb from 1 of them to saddles, and drove the bonds from 26 other starts, and found 0 paths. The lowest paths, if any, were then tried in DFT. Each saddle has a negative curvature in DFT, and was followed down on both sides. A lower path, or another reaction altogether, may exist. Any barrier between the gas and the path's start wasn't searched for in DFT. Beside those counts, a second search from 21 new starts, with another learned potential, offered DFT no further path. Paths that begin after some other reaction were refused. The lowest product was also sought by a second search, from new starts. The searches for paths gave DFT none of this step. In a further try DFT led the etchant to the bond along 5 open lines, which PET-MAD had helped to choose. It also started again from 1 saddle of earlier searches, with the product at any like bond now counting. On a line, one of the etchant's atoms was held near points 0.2 Å apart while the rest relaxed roughly, and was then let go. Saddles were sought freely from the humps of any line that ended as asked. Of 6 starts, 6 gave the step's new bonds with no other change, and none took the etchant to another atom or bond. The path that is given came from that try.", "zero_point_terms": "They are harmonic, from the vibrations of 12 atoms at and around the reacting bonds, with all the others held. DFT's are from central differences of 0.03 Å, which soften the turning of an X–H, so that a free H₂'s or HF's reads up to about 200i cm⁻¹. "}, "known_errors": ["For five abstractions of H from silanes and germane by H or Br atoms in the gas, whose measured activation energies are 0.03 to 0.22 eV, r²SCAN+rVV10 and HSE06-D3(BJ) gave no barrier, and CCSD(T) on r²SCAN+rVV10's paths was 67% too low, so all missed our mark. The highest step of one atom's removal didn't predict the measured activation energies of eight whole etches of Si and SiO₂, and missed our mark. Three of those, all by halogens or their atoms, had a stage for which no path to a stable product was found, and the other five were off by 0.8 eV on average (about 80%). These checks, and any counts of repeated searches, are from calculations in our DFT code, another code. The quickest 26 of 28 steps that were searched afresh in both codes had the same sort of outcome, though in one a search found only a part of the path. Their r²SCAN+rVV10 barriers and other energies differed by a mean 0.018 eV (under 2%), and by at most 0.05 eV but for two reaction energies (0.13 and 0.28 eV), whose searches probably found different products. The other 2 weren't compared.", "In a random 44 steps with a whole barrier, a harder search from another seed moved that by a mean 0.04 eV (3%), and lowered no highest saddle by over 0.05 eV, but in two it found only a barrier 0.3 or 0.5 eV (5 or 48%) higher. Of eight with a partial or stray path, it lowered one by 1.05 eV (75% of those barriers' mean). Of 11 with no barrier, it gave a saddle in one. ", "Energies are electronic ones, extrapolated to no smearing, with no zero-point, thermal or entropy terms and no spin–orbit coupling. They hold for this slab and coverage, and the slab's size wasn't varied for this case.", "A surface that earlier steps prepared may not be in its lowest form. ", "An earlier step can leave the site far uphill, by up to 4 eV on diamond and SiC and about 1 eV on H-ended (110) faces of Si and Ge. The next step can relieve that strain, which may then be half or more of its reaction energy.", "The earlier steps leave the group in a pit, where its neighbours' new atoms can press on it, and its leaving relieves that strain. ", "A radical's barrier depends on the side from which it comes, and even a harder search can miss the best side. "], "doubts": ["Semilocal DFT spreads an unpaired electron too widely, which usually lowers a radical's barriers, and can remove them."], "reacting_bonds": {"mechanism_searched": "The radical binds to the reacting C atom, and the bond parts. An attack on the bond's other atom is another step.", "site_and_mechanism": "directly", "bonds_to_form": ["C85–H125"], "bonds_to_break": ["C85–Si83"]}, "outcome": "One saddle was found on the path.", "values": [{"quantity": "barrier", "definition": "The energy of the saddle less that of the path's start.", "eV": {"r²SCAN+rVV10": 0.24, "HSE06-D3(BJ)": 0.33, "rev-vdW-DF2": 0.15, "RPBE": 0.16}, "agreement": "The slab's 3 methods with dispersion span 0.18 eV, or 75% of r²SCAN+rVV10's value.", "zero_point_term_to_add_eV": {"r²SCAN+rVV10": 0.03}}, {"quantity": "saddle's energy from the gas", "definition": "The energy of the saddle less that of the reactants apart. It's negative where the saddle lies below the gas's level.", "eV": {"r²SCAN+rVV10": 0.16, "HSE06-D3(BJ)": 0.3, "rev-vdW-DF2": 0.05, "RPBE": 0.22}, "agreement": "The slab's 3 methods with dispersion agree on the sign, and span 0.25 eV, or 156% of r²SCAN+rVV10's value. RPBE, without dispersion, has the same sign as r²SCAN+rVV10.", "zero_point_term_to_add_eV": {"r²SCAN+rVV10": 0.05}}, {"quantity": "reverse barrier", "definition": "The energy of the saddle less that of the path's end.", "eV": {"r²SCAN+rVV10": 2.93, "HSE06-D3(BJ)": 3.0, "rev-vdW-DF2": 2.9, "RPBE": 3.23}, "agreement": "The slab's 3 methods with dispersion span 0.10 eV, or 3% of r²SCAN+rVV10's value.", "zero_point_term_to_add_eV": {"r²SCAN+rVV10": -0.11}}, {"quantity": "largest rise", "definition": "Each method's own largest rise from one state to a later one, between the reactants and the products, among the states that it calculated. In r²SCAN+rVV10 it's from the path's start to the saddle.", "eV": {"r²SCAN+rVV10": 0.24, "HSE06-D3(BJ)": 0.33, "rev-vdW-DF2": 0.15, "RPBE": 0.22}, "agreement": "The slab's 3 methods with dispersion span 0.18 eV, or 75% of r²SCAN+rVV10's value.", "zero_point_term_to_add_eV": {"r²SCAN+rVV10": 0.03}}, {"quantity": "adsorption energy", "definition": "The energy of the path's start less that of the reactants apart. It's negative where the gas binds, before it reacts. Only places near the reacting sites were searched.", "eV": {"r²SCAN+rVV10": -0.08, "HSE06-D3(BJ)": -0.03, "rev-vdW-DF2": -0.1, "RPBE": 0.06}, "agreement": "The slab's 3 methods with dispersion agree on the sign, and span 0.07 eV. RPBE, without dispersion, has the opposite sign to r²SCAN+rVV10.", "zero_point_term_to_add_eV": {"r²SCAN+rVV10": 0.02}}, {"quantity": "reaction energy", "definition": "The energy of the products apart less that of the reactants apart. It's negative where the step releases energy. The surface after was relaxed from this path's end, and may not be in its lowest form.", "eV": {"r²SCAN+rVV10": -2.61, "HSE06-D3(BJ)": -2.5, "rev-vdW-DF2": -2.69, "RPBE": -3.12}, "agreement": "The slab's 3 methods with dispersion agree on the sign, and span 0.19 eV, or 7% of r²SCAN+rVV10's value. RPBE, without dispersion, has the same sign as r²SCAN+rVV10.", "zero_point_term_to_add_eV": {"r²SCAN+rVV10": 0.15}}, {"quantity": "reaction energy before anything leaves", "definition": "The energy of the path's end less that of the reactants apart.", "eV": {"r²SCAN+rVV10": -2.78, "HSE06-D3(BJ)": -2.69, "rev-vdW-DF2": -2.85, "RPBE": -3.0}, "agreement": "The slab's 3 methods with dispersion agree on the sign, and span 0.16 eV, or 6% of r²SCAN+rVV10's value. RPBE, without dispersion, has the same sign as r²SCAN+rVV10.", "zero_point_term_to_add_eV": {"r²SCAN+rVV10": 0.16}}, {"quantity": "desorption energy of what leaves", "definition": "The energy of the products apart less that of the path's end. It includes the surface's relaxation afterwards, and no barrier to it was searched for.", "eV": {"r²SCAN+rVV10": 0.16, "HSE06-D3(BJ)": 0.2, "rev-vdW-DF2": 0.15, "RPBE": -0.12}, "agreement": "The slab's 3 methods with dispersion agree on the sign, and span 0.05 eV, or 31% of r²SCAN+rVV10's value. RPBE, without dispersion, has the opposite sign to r²SCAN+rVV10.", "zero_point_term_to_add_eV": {"r²SCAN+rVV10": -0.01}}], "rate_constants": {"about": "log₁₀ of rates in s⁻¹ over one saddle at one site, by harmonic transition-state theory. Each takes its method's energies, and r²SCAN+rVV10's quantum vibrations of the atoms that the zero-point terms cover, with those under 50 cm⁻¹ raised to that. The spread is that of the methods with dispersion. It isn't the whole error, since tunnelling, other paths, anharmonic motion and the other atoms' entropy are left out. None is given where a barrier is too low for the theory, or from a molecule that the method binds by under 3kT. They haven't been checked against measurements, and aren't rates of growth or etching.", "tables": [{"of": "From the gas over the saddle. It's for a free site and an ideal gas at 1 Torr, and holds while adsorbed molecules mostly desorb again. None is given where they would mostly fill the site.", "rates": [{"celsius": 25, "log10_per_second": {"r²SCAN+rVV10": 2.1, "HSE06-D3(BJ)": -0.3, "rev-vdW-DF2": 3.9, "RPBE": 1.0}, "spread_in_decades": 4.2}, {"celsius": 250, "log10_per_second": {"r²SCAN+rVV10": 3.5, "HSE06-D3(BJ)": 2.1, "rev-vdW-DF2": 4.5, "RPBE": 2.9}, "spread_in_decades": 2.4}, {"celsius": 600, "log10_per_second": {"r²SCAN+rVV10": 4.3, "HSE06-D3(BJ)": 3.5, "rev-vdW-DF2": 4.9, "RPBE": 3.9}, "spread_in_decades": 1.4}]}, {"of": "From the path's start over the saddle. The molecule can desorb instead, so this doesn't rank gases by how readily they react.", "rates": [{"celsius": 25, "log10_per_second": {"r²SCAN+rVV10": null, "HSE06-D3(BJ)": null, "rev-vdW-DF2": 8.8, "RPBE": null}}]}, {"of": "Backwards from the path's end over the saddle. The molecule can desorb instead, so this doesn't rank gases by how readily they react.", "rates": [{"celsius": 25, "log10_per_second": {"r²SCAN+rVV10": -37.2, "HSE06-D3(BJ)": -38.2, "rev-vdW-DF2": -36.7, "RPBE": null}, "spread_in_decades": 1.5}, {"celsius": 250, "log10_per_second": {"r²SCAN+rVV10": -16.9, "HSE06-D3(BJ)": -17.5, "rev-vdW-DF2": -16.7, "RPBE": null}, "spread_in_decades": 0.8}]}]}, "notes": ["A separate search over sites and conformers found no product of this equation alone that lies more than 0.05 eV below this path's."], "states": {"about": "All of these are r²SCAN+rVV10's, unless a key names another method. An atom's number is its place in the cell, and a bonded neighbour is any atom within about 1.3 times the sum of the covalent radii, which at a saddle can be a mere contact. Energies count from the surface before the step, with any arriving gas far away. An imaginary wavenumber is from DFT's curvature along a direction that the optimiser's model gave, so its size is roughly a lower limit. Stiff vibrations are the harmonic ones above 1300 cm⁻¹, of the atoms around the reacting bonds alone. An atom's moment is that within its Voronoi cell. A slab's gap and edges are those of the whole thin slab at its k-points, surface states and underside included, so they aren't the material's own. Where a molecule has no bound empty level, its LUMO is a state of its box. The dipole is the whole cell's, and is positive where its positive end is on top. Bader's charges are from VASP's smooth valence density, in basins that critic2 found, and in tests lay up to 0.23 e from those of our DFT code (about 6% of Si's, and 10% of H's). ", "in_order": [{"state": "the surface before the step", "is": "a minimum", "lengths_Å": {"C85–Si83": 1.96}, "stiff_vibrations_per_cm": [1439, 1453, 2228, 2978, 2986, 2998, 3058, 3098], "bonded_neighbours_Å": {"Si83": "H124 1.77, C95 1.86, C86 1.88, C85 1.96, C71 2.13", "C85": "H123 1.09, H109 1.10, H121 1.10, Si83 1.96"}, "bader_charges_e": {"Si83": 2.65, "C85": -0.52}, "gap_eV": {"r²SCAN+rVV10": 2.88, "HSE06-D3(BJ)": 3.47}, "band_edges_from_the_vacuum_eV": {"r²SCAN+rVV10": {"highest_filled": -4.3, "lowest_empty": -1.42}, "HSE06-D3(BJ)": {"highest_filled": -4.69, "lowest_empty": -1.22}}, "dipole_e_Å": 1.01}, {"state": "the arriving gas", "is": "an atom of H", "bonded_neighbours_Å": {"H125": "none"}, "bader_charges_e": {"H125": 0.0}, "moments_muB": {"molecule": 1.0, "H125": 1.0}}, {"state": "the path's start", "is": "a minimum", "energy_eV": -0.08, "lengths_Å": {"C85–H125": 2.92, "C85–Si83": 1.97}, "stiff_vibrations_per_cm": [1433, 1448, 2217, 2977, 2990, 3004, 3054, 3083], "bonded_neighbours_Å": {"Si83": "H124 1.77, C95 1.86, C86 1.88, C85 1.97, C71 2.12", "C85": "H123 1.09, H109 1.10, H121 1.10, Si83 1.97", "H125": "none"}, "bader_charges_e": {"Si83": 2.65, "C85": -0.51, "H125": -0.01}, "moments_muB": {"cell": 1.0, "H125": 0.92}, "gap_eV": {"r²SCAN+rVV10": 1.44, "HSE06-D3(BJ)": 3.06}, "dipole_e_Å": 0.97}, {"state": "the saddle", "is": "a saddle", "energy_eV": 0.16, "lengths_Å": {"C85–H125": 1.73, "C85–Si83": 2.18}, "angles_deg": {"Si83–C85–H125": 172}, "imaginary_wavenumber_per_cm": 937, "stiff_vibrations_per_cm": [1374, 1391, 2095, 3002, 3009, 3036, 3184, 3216], "bonded_neighbours_Å": {"Si83": "H124 1.77, C95 1.86, C86 1.88, C71 2.05, C85 2.18", "C85": "H123 1.08, H109 1.09, H121 1.09, Si83 2.18", "H125": "none"}, "bader_charges_e": {"Si83": 2.46, "C85": -0.39, "H125": -0.12}, "moments_muB": {"cell": 1.0, "H125": 0.62, "Si83": 0.14}, "gap_eV": {"r²SCAN+rVV10": 1.69, "HSE06-D3(BJ)": 2.11}, "dipole_e_Å": 0.7}, {"state": "the path's end", "is": "a minimum", "energy_eV": -2.78, "lengths_Å": {"C85–H125": 1.09, "C85–Si83": 3.84}, "bonded_neighbours_Å": {"Si83": "H124 1.69, C95 1.87, C86 1.88, C71 1.88", "C85": "H123 1.09, H125 1.09, H121 1.09, H109 1.09", "H125": "C85 1.09"}, "bader_charges_e": {"Si83": 2.35, "C85": 0.07, "H125": -0.05}, "moments_muB": {"cell": 1.0, "Si83": 0.25, "Si82": 0.18, "H124": 0.14}, "gap_eV": {"r²SCAN+rVV10": 0.96, "HSE06-D3(BJ)": 1.4}, "dipole_e_Å": 1.06}, {"state": "the surface after the step", "is": "a minimum", "stiff_vibrations_per_cm": [2998, 3005], "bonded_neighbours_Å": {"Si83": "H124 1.68, C95 1.87, C71 1.88, C86 1.88"}, "bader_charges_e": {"Si83": 2.35}, "moments_muB": {"cell": 1.0, "Si83": 0.25, "Si82": 0.18, "H124": 0.15}, "gap_eV": {"r²SCAN+rVV10": 0.94, "HSE06-D3(BJ)": 1.38}, "band_edges_from_the_vacuum_eV": {"r²SCAN+rVV10": {"highest_filled": -2.29, "lowest_empty": -1.34}, "HSE06-D3(BJ)": {"highest_filled": -2.54, "lowest_empty": -1.16}}, "dipole_e_Å": 1.07}, {"state": "the leaving gas", "is": "a molecule of CH₄", "lengths_Å": {"C85–H125": 1.09}, "bonded_neighbours_Å": {"C85": "H109 1.09, H121 1.09, H125 1.09, H123 1.09", "H125": "C85 1.09"}, "bader_charges_e": {"C85": 0.09, "H125": 0.01}, "homo_lumo_gap_eV": {"r²SCAN+rVV10": 9.68, "HSE06-D3(BJ)": 10.15}}]}, "structures": {"about": "Positions in Å of the reacting groups and the atoms that hold them, with the vacuum along +z. The minima and saddles are r²SCAN+rVV10's. The slab is periodic in its plane, so two bonded atoms may be printed a cell apart.", "the path's start": "C71 -3.53 6.13 13.31; Si83 -3.61 6.19 15.43; C85 -3.19 5.56 17.25; C86 -2.65 7.79 15.67; C95 -5.45 6.19 15.67; H109 -3.54 4.54 17.46; H121 -3.74 6.24 17.92; H123 -2.13 5.63 17.52; H124 -3.51 4.44 15.22; H125 -1.32 3.75 18.58", "the saddle": "C71 -3.54 6.13 13.29; Si83 -3.60 6.19 15.35; C85 -3.18 5.53 17.38; C86 -2.64 7.77 15.66; C95 -5.44 6.18 15.67; H109 -3.58 4.52 17.41; H121 -3.78 6.30 17.87; H123 -2.11 5.64 17.50; H124 -3.48 4.43 15.28; H125 -3.02 5.15 19.06", "the path's end": "C71 -3.56 6.17 13.13; Si83 -3.58 6.21 15.00; C85 -3.19 5.14 18.67; C86 -2.64 7.70 15.64; C95 -5.34 6.16 15.63; H109 -3.56 4.61 17.80; H121 -3.82 6.01 18.87; H123 -2.17 5.47 18.46; H124 -3.33 4.57 15.29; H125 -3.19 4.48 19.54"}, "notes_on_the_results": {"doubts": ["It ends on a hexagonally stacked bilayer, which is one of this polytype's two sorts of terrace."]}, "run_times": ["search for the lowest product with the learned potential PET-MAD and D3(BJ), 3 runs (122 to 125 atoms): 147 to 449 s each on 16 vCPUs (AMD EPYC, Intel Xeon).", "r²SCAN+rVV10 relaxation in VASP, with the learned potential PET-MAD choosing the steps, 13 runs (120 to 125 atoms): 170 to 1,299 s each on 32 vCPUs (AMD EPYC, Intel Xeon).", "r²SCAN+rVV10 single point in VASP, after a rough start in RPBE, 18 runs (120 to 125 atoms): 179 to 729 s each on 32 vCPUs (AMD EPYC, Intel Xeon).", "r²SCAN+rVV10 relaxation of a molecule in VASP, with the learned potential PET-MAD choosing the steps, 5 runs (1 to 5 atoms): 75 to 103 s each on 8 vCPUs (AMD EPYC, Intel Xeon).", "r²SCAN+rVV10 single point of a molecule in VASP, after a rough start in RPBE, 5 runs (1 to 5 atoms): 86 to 146 s each on 8 vCPUs (AMD EPYC, Intel Xeon).", "relaxations with the learned potential PET-MAD and D3(BJ) (124 atoms): 308 s on 8 vCPUs (AMD EPYC).", "search for the step's paths with the learned potential PET-MAD and D3(BJ), 2 runs (125 atoms): 3,994 to 4,177 s each on 16 vCPUs (Intel Xeon).", "starts for a second search with the learned potential PET-MAD and D3(BJ), 2 runs (125 atoms): 148 to 310 s each on 8 vCPUs (AMD EPYC, Intel Xeon).", "searches for saddles and their ends with a learned potential, and not DFT, 2 runs (125 atoms): 7 to 21 s each on one shared H100.", "first guesses at the step's saddles with the learned potential PET-MAD and D3(BJ) (125 atoms): 139 s on 16 vCPUs (Intel Xeon).", "relaxations with a learned potential, and not DFT (120 atoms): 15 s on one shared H100.", "checks of the proposed structures with the learned potential PET-MAD and D3(BJ) (125 atoms): 59 s on 8 vCPUs (Intel Xeon).", "rev-vdW-DF2 single point of a molecule in VASP, after a rough start in RPBE, 3 runs (1 to 5 atoms): 38 to 72 s each on 8 vCPUs (AMD EPYC, Intel Xeon).", "RPBE single point of a molecule in VASP, after a rough start in RPBE, 3 runs (1 to 5 atoms): 20 to 32 s each on 8 vCPUs (AMD EPYC, Intel Xeon).", "HSE06-D3(BJ) single point of a molecule in VASP, after a rough start in RPBE, 3 runs (1 to 5 atoms): 30 to 55 s each on 8 vCPUs (AMD EPYC, Intel Xeon).", "rev-vdW-DF2 single point in VASP, after a rough start in RPBE, 9 runs (120 to 125 atoms): 97 to 561 s each on 16 vCPUs (AMD EPYC, Intel Xeon).", "RPBE single point in VASP, after a rough start in RPBE, 9 runs (120 to 125 atoms): 121 to 274 s each on 16 vCPUs (AMD EPYC, Intel Xeon).", "HSE06-D3(BJ) single point in VASP, after a rough start in RPBE, 9 runs (120 to 125 atoms): 223 to 1,365 s each on 32 vCPUs (AMD EPYC, Intel Xeon).", "r²SCAN+rVV10 force constants by finite differences in VASP, 11 runs (120 to 125 atoms): 1,872 to 8,173 s each on 32 vCPUs (AMD EPYC, Intel Xeon).", "r²SCAN+rVV10 force constants by finite differences in VASP, 3 runs (1 to 5 atoms): 307 to 915 s each on 8 vCPUs (AMD EPYC, Intel Xeon).", "single points on a second search's paths with the learned potential PET-MAD and D3(BJ) (125 atoms): 72 s on 4 vCPUs (AMD EPYC).", "r²SCAN+rVV10 search for saddles and their ends in VASP, with the learned potential PET-MAD choosing the steps (125 atoms): 4,356 s on 32 vCPUs (AMD EPYC).", "search for open lines to the bond with the learned potential PET-MAD and D3(BJ) (125 atoms): 323 s on 16 vCPUs (AMD EPYC).", "r²SCAN+rVV10 search for a direct attack in VASP, with the learned potential PET-MAD choosing the steps, 6 runs (125 atoms): 3,768 to 8,781 s each on 32 vCPUs (AMD EPYC, Intel Xeon)."]}